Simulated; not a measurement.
{"formula": "AgBiMo2O8", "space_group": "I-4", "property": "infrared spectrum", "method": {"name": "r²SCAN, from the harmonic vibrations at Γ and the Born charges", "program": "dft", "known_error": "In our tests of r²SCAN on 200 measured infrared and Raman lines of 41 crystals, half of the frequencies were within 1.6% and nine in ten within 7%, soft ones worst, but no intensity was compared with a measurement."}, "notes": ["By symmetry, the optical modes are 6A, seen in Raman spectra alone; and 9B + 9E, seen in both Raman and infrared spectra.", "Only a few kinds of bond are examined in naming a mode's motion, so it may also stretch others.", "The lines are at their harmonic, transverse frequencies. Stability away from Γ wasn't calculated. Intensities are areas, averaged over directions and for a mole of the formula as it's written. A relative one has the largest as 100, and is null where symmetry forbids the line. Brackets give the direction of the field that is absorbed. Only the main shares of the kinetic energy are given.", "The values leave out spin–orbit coupling.", "The remaining notes are on the crystal's structure and ground state.", "r²SCAN puts Cu's and Ag's filled d levels too high, so such a compound's gap is typically 0.8 to 1.5 eV too narrow, and can close.", "With spin–orbit coupling a gap in r²SCAN is usually too narrow, so it needn't be nearer the real one than the gap without."], "values": {"infrared_active_lines": 18, "strongest_line_cm-1": 726, "its_intensity_km_per_mol": 4388, "total_intensity_km_per_mol": 13382, "highest_polar_longitudinal_frequency_cm-1": 878, "lines": [{"frequency_cm-1": 44, "symmetry": "B (∥ c)", "relative_intensity": 11, "raman_active": true, "kinetic_energy": "Bi 50%, Mo 27%, O 23%"}, {"frequency_cm-1": 56, "symmetry": "E (⊥ c)", "relative_intensity": 17, "raman_active": true, "kinetic_energy": "Bi 54%, O 19%"}, {"frequency_cm-1": 84, "symmetry": "B (∥ c)", "relative_intensity": 0, "raman_active": true, "kinetic_energy": "Mo 37%, Ag 35%, Bi 17%"}, {"frequency_cm-1": 92, "symmetry": "E (⊥ c)", "relative_intensity": 12, "raman_active": true, "kinetic_energy": "Ag 62%, Mo 18%, O 17%"}, {"frequency_cm-1": 120, "symmetry": "B (∥ c)", "relative_intensity": 0, "raman_active": true, "kinetic_energy": "Ag 48%, Mo 38%"}, {"frequency_cm-1": 129, "symmetry": "E (⊥ c)", "relative_intensity": 2, "raman_active": true, "kinetic_energy": "O 91%", "motion": "turns MoO₄ groups"}, {"frequency_cm-1": 138, "symmetry": "E (⊥ c)", "relative_intensity": 0, "raman_active": true, "kinetic_energy": "Mo 59%, O 34%", "motion": "shifts MoO₄ groups"}, {"frequency_cm-1": 195, "symmetry": "A", "relative_intensity": null, "raman_active": true, "kinetic_energy": "O 100%", "motion": "turns MoO₄ groups"}, {"frequency_cm-1": 230, "symmetry": "B (∥ c)", "relative_intensity": 7, "raman_active": true, "kinetic_energy": "O 83%, Mo 17%", "motion": "bends MoO₄ groups"}, {"frequency_cm-1": 231, "symmetry": "E (⊥ c)", "relative_intensity": 7, "raman_active": true, "kinetic_energy": "O 88%", "motion": "turns MoO₄ groups"}, {"frequency_cm-1": 244, "symmetry": "A", "relative_intensity": null, "raman_active": true, "kinetic_energy": "O 100%", "motion": "turns MoO₄ groups"}, {"frequency_cm-1": 293, "symmetry": "E (⊥ c)", "relative_intensity": 8, "raman_active": true, "kinetic_energy": "O 83%, Mo 17%", "motion": "bends MoO₄ groups"}, {"frequency_cm-1": 310, "symmetry": "B (∥ c)", "relative_intensity": 0, "raman_active": true, "kinetic_energy": "O 100%", "motion": "bends MoO₄ groups"}, {"frequency_cm-1": 315, "symmetry": "A", "relative_intensity": null, "raman_active": true, "kinetic_energy": "O 100%", "motion": "bends MoO₄ groups"}, {"frequency_cm-1": 371, "symmetry": "B (∥ c)", "relative_intensity": 2, "raman_active": true, "kinetic_energy": "O 96%", "motion": "bends MoO₄ groups"}, {"frequency_cm-1": 382, "symmetry": "E (⊥ c)", "relative_intensity": 1, "raman_active": true, "kinetic_energy": "O 94%", "motion": "bends MoO₄ groups"}, {"frequency_cm-1": 399, "symmetry": "B (∥ c)", "relative_intensity": 2, "raman_active": true, "kinetic_energy": "O 96%", "motion": "bends MoO₄ groups"}, {"frequency_cm-1": 413, "symmetry": "A", "relative_intensity": null, "raman_active": true, "kinetic_energy": "O 100%", "motion": "bends MoO₄ groups"}, {"frequency_cm-1": 726, "symmetry": "E (⊥ c)", "relative_intensity": 100, "raman_active": true, "kinetic_energy": "O 75%, Mo 25%", "motion": "stretches Mo–O antisymmetrically"}, {"frequency_cm-1": 734, "symmetry": "B (∥ c)", "relative_intensity": 67, "raman_active": true, "kinetic_energy": "O 79%, Mo 20%", "motion": "stretches Mo–O antisymmetrically"}, {"frequency_cm-1": 761, "symmetry": "E (⊥ c)", "relative_intensity": 67, "raman_active": true, "kinetic_energy": "O 78%, Mo 22%", "motion": "stretches Mo–O antisymmetrically"}, {"frequency_cm-1": 784, "symmetry": "B (∥ c)", "relative_intensity": 0, "raman_active": true, "kinetic_energy": "O 77%, Mo 22%", "motion": "stretches Mo–O antisymmetrically"}, {"frequency_cm-1": 864, "symmetry": "A", "relative_intensity": null, "raman_active": true, "kinetic_energy": "O 100%", "motion": "stretches Mo–O symmetrically"}, {"frequency_cm-1": 870, "symmetry": "A", "relative_intensity": null, "raman_active": true, "kinetic_energy": "O 100%", "motion": "stretches Mo–O symmetrically"}]}, "structure": {"cell": {"a": 5.286, "c": 11.486}, "sites": [["Ag", "2a", 0, 0, 0], ["Bi", "2c", 0, 0.5, 0.25], ["Mo", "2b", 0, 0, 0.5], ["Mo", "2d", 0, 0.5, 0.75], ["O", "8g", 0.1443, 0.238, 0.4126], ["O", "8g", 0.1559, 0.7398, 0.8319]], "relaxed_in": "r²SCAN", "starting_structure": "a calculated one from the Open Quantum Materials Database"}, "ground_state": {"method": "r²SCAN", "program": "dft", "energy_above_hull_meV_per_atom": 0, "magnetic_order": "none"}, "notes_on_the_results": {"notes": ["The Born charges, as means over directions and each element's atoms, are 1.38 for Ag, 6.00 for Bi, 5.25 for Mo and −2.24 for O. A line's dipole needn't follow from the mean Born charges, since their principal values run from 3.95 to 6.02 for Mo and from −4.53 to −0.88 for O."]}, "run_times": {"this_property": ["r²SCAN DFPT Γ-point phonons, permittivity and Born charges with their ground state (12 atoms, 5×5×5 k-mesh, further k-points of its own for the field's response): 34 s on 16 vCPUs (AMD EPYC).", "r²SCAN DFPT Γ-point phonons with their ground state (12 atoms, 432 k-points): 66 s on 16 vCPUs (AMD EPYC).", "Together these used 27 vCPU-minutes."]}}